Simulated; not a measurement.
{"formula": "Mg48Si34O85(OH)62", "space_group": "Pm", "property": "relaxed structure and ground state", "method": {"name": "LDA", "program": "dft", "in_general": "The crystal is relaxed with density functional theory in a plane-wave PAW code, using LDA, the local density approximation, with spin. DFT starts from a learned potential's guess (PET-MAD or PET-OMat) where that lies near the starting structure, and from the starting structure too where the guess goes far. A few collinear magnetic orders are tried wherever a moment survives, and the relaxation keeps the starting symmetry unless such an order lowers it. All this is at 0 K, for perfectly ordered crystals, without zero-point energy, spin–orbit coupling, a Hubbard U or long-range dispersion forces.", "caveats": ["Its PAW files were made for PBE, and in tests two programs' LDA formation energies typically differed by 0.01 eV per atom, and by 0.02 in oxides."]}, "values": {"volume_Å3_per_atom": 9.54, "density_g_per_cm3": 2.71, "formation_energy_eV_per_atom": -2.575, "band_gap_eV": 4.27, "least_direct_gap_eV": 4.27, "magnetic_order": "none"}, "structure": {"cell": {"a": 7.077, "b": 9.144, "c": 42.911, "beta": 90.74}, "sites": [["Mg", "1a", 0, 0, 0], ["Mg", "1a", 0.0028, 0, 0.2496], ["Mg", "1a", 0.0204, 0, 0.1246], ["Mg", "1a", 0.8305, 0, 0.6266], ["Mg", "1a", 0.8368, 0, 0.5021], ["Mg", "1a", 0.8565, 0, 0.7509], ["Mg", "1a", 0.8947, 0, 0.3767], ["Mg", "1a", 0.93, 0, 0.8754], ["Mg", "1b", 0.0153, 0.5, 0.0623], ["Mg", "1b", 0.0166, 0.5, 0.1869], ["Mg", "1b", 0.8296, 0.5, 0.5644], ["Mg", "1b", 0.8388, 0.5, 0.6887], ["Mg", "1b", 0.8544, 0.5, 0.4395], ["Mg", "1b", 0.8847, 0.5, 0.8133], ["Mg", "1b", 0.9641, 0.5, 0.3121], ["Mg", "1b", 0.9739, 0.5, 0.9376], ["Mg", "2c", -0.0047, 0.3347, 0.2499], ["Mg", "2c", 0.0028, 0.3348, 1.0005], ["Mg", "2c", 0.0151, 0.1652, 0.0628], ["Mg", "2c", 0.0136, 0.1652, 0.1875], ["Mg", "2c", 0.0189, 0.3347, 0.1251], ["Mg", "2c", 0.8311, 0.3347, 0.6261], ["Mg", "2c", 0.8316, 0.1653, 0.5639], ["Mg", "2c", 0.8384, 0.1653, 0.6882], ["Mg", "2c", 0.8407, 0.3346, 0.5016], ["Mg", "2c", 0.8533, 0.3348, 0.7504], ["Mg", "2c", 0.8633, 0.1654, 0.4391], ["Mg", "2c", 0.8835, 0.1658, 0.8126], ["Mg", "2c", 0.9007, 0.335, 0.3761], ["Mg", "2c", 0.9302, 0.336, 0.8754], ["Mg", "2c", 0.9627, 0.1654, 0.3128], ["Mg", "2c", 0.9749, 0.1658, 0.9382], ["H", "1a", 0.1273, 0, 0.5454], ["H", "1a", 0.1299, 0, 0.6675], ["H", "1a", 0.1656, 0, 0.4219], ["H", "1a", 0.1668, 0, 0.7902], ["H", "1a", 0.2312, 0, 0.9145], ["H", "1a", 0.2515, 0, 0.2926], ["H", "1a", 0.2814, 0, 0.0389], ["H", "1a", 0.2885, 0, 0.1646], ["H", "1a", 0.5593, 0, 0.587], ["H", "1a", 0.5734, 0, 0.7122], ["H", "1a", 0.5821, 0, 0.4601], ["H", "1a", 0.6279, 0, 0.8363], ["H", "1a", 0.6667, 0, 0.3307], ["H", "1a", 0.691, 0, 0.9604], ["H", "1a", 0.7176, 0, 0.2053], ["H", "1a", 0.723, 0, 0.0831], ["H", "1b", 0.1248, 0.5, 0.6064], ["H", "1b", 0.1386, 0.5, 0.4843], ["H", "1b", 0.1422, 0.5, 0.7287], ["H", "1b", 0.2015, 0.5, 0.8521], ["H", "1b", 0.1972, 0.5, 0.3567], ["H", "1b", 0.264, 0.5, 0.9761], ["H", "1b", 0.2756, 0.5, 0.2285], ["H", "1b", 0.2896, 0.5, 0.1017], ["H", "1b", 0.5622, 0.5, 0.6496], ["H", "1b", 0.5647, 0.5, 0.5241], ["H", "1b", 0.5931, 0.5, 0.7749], ["H", "1b", 0.6114, 0.5, 0.3954], ["H", "1b", 0.6584, 0.5, 0.8985], ["H", "1b", 0.6948, 0.5, 0.2658], ["H", "1b", 0.7133, 0.5, 0.0219], ["H", "1b", 0.7246, 0.5, 0.1442], ["H", "2c", 0.2305, 0.3264, 0.9151], ["H", "2c", 0.243, 0.3215, 0.2924], ["H", "2c", 0.2648, 0.1733, 0.9795], ["H", "2c", 0.2828, 0.3241, 0.0425], ["H", "2c", 0.2751, 0.1794, 0.2291], ["H", "2c", 0.2876, 0.3221, 0.1669], ["H", "2c", 0.2897, 0.177, 0.1048], ["H", "2c", 0.5656, 0.1794, 0.5219], ["H", "2c", 0.5595, 0.322, 0.5841], ["H", "2c", 0.5618, 0.1768, 0.6462], ["H", "2c", 0.5718, 0.3244, 0.7085], ["H", "2c", 0.5828, 0.3178, 0.4593], ["H", "2c", 0.5923, 0.173, 0.7715], ["H", "2c", 0.6188, 0.1833, 0.3956], ["H", "2c", 0.629, 0.3264, 0.8361], ["Si", "2c", 0.2196, 0.1657, 0.6066], ["Si", "2c", 0.2219, 0.3349, 0.5462], ["Si", "2c", 0.2245, 0.3342, 0.667], ["Si", "2c", 0.2331, 0.164, 0.4861], ["Si", "2c", 0.2371, 0.1656, 0.7274], ["Si", "2c", 0.2547, 0.3376, 0.4265], ["Si", "2c", 0.2583, 0.3351, 0.7871], ["Si", "2c", 0.2979, 0.1649, 0.8464], ["Si", "2c", 0.2963, 0.1645, 0.3675], ["Si", "2c", 0.5615, 0.165, 0.904], ["Si", "2c", 0.5626, 0.3358, 0.3219], ["Si", "2c", 0.5991, 0.3351, 0.9633], ["Si", "2c", 0.6038, 0.1644, 0.2632], ["Si", "2c", 0.6182, 0.1655, 0.023], ["Si", "2c", 0.6217, 0.3346, 0.2036], ["Si", "2c", 0.6282, 0.3343, 0.0832], ["Si", "2c", 0.6295, 0.1657, 0.1436], ["O", "1a", -0.0096, 0, 0.5442], ["O", "1a", -0.0071, 0, 0.6674], ["O", "1a", 0.0286, 0, 0.4205], ["O", "1a", 0.0297, 0, 0.7905], ["O", "1a", 0.0928, 0, 0.9142], ["O", "1a", 0.1143, 0, 0.2946], ["O", "1a", 0.144, 0, 0.0409], ["O", "1a", 0.1514, 0, 0.1668], ["O", "1a", 0.3065, 0, 0.6029], ["O", "1a", 0.3232, 0, 0.4841], ["O", "1a", 0.3216, 0, 0.7227], ["O", "1a", 0.3685, 0, 0.8369], ["O", "1a", 0.3641, 0, 0.3751], ["O", "1a", 0.4905, 0, 0.9135], ["O", "1a", 0.514, 0, 0.2684], ["O", "1a", 0.5426, 0, 0.148], ["O", "1a", 0.5336, 0, 0.0279], ["O", "1a", 0.6964, 0, 0.5848], ["O", "1a", 0.7108, 0, 0.7103], ["O", "1a", 0.7193, 0, 0.4585], ["O", "1a", 0.7663, 0, 0.8367], ["O", "1a", 0.8041, 0, 0.3311], ["O", "1a", 0.8281, 0, 0.9602], ["O", "1a", 0.8545, 0, 0.2067], ["O", "1a", 0.86, 0, 0.0835], ["O", "1b", 0.0019, 0.5, 0.4825], ["O", "1b", 0.0052, 0.5, 0.7289], ["O", "1b", 0.0645, 0.5, 0.8518], ["O", "1b", 0.0599, 0.5, 0.3577], ["O", "1b", 0.1262, 0.5, 0.9777], ["O", "1b", 0.1383, 0.5, 0.2302], ["O", "1b", 0.1523, 0.5, 0.1038], ["O", "1b", 0.3101, 0.5, 0.543], ["O", "1b", 0.3103, 0.5, 0.6631], ["O", "1b", 0.34, 0.5, 0.781], ["O", "1b", 0.3455, 0.5, 0.4278], ["O", "1b", 0.4771, 0.5, 0.3264], ["O", "1b", 0.5172, 0.5, 0.9695], ["O", "1b", 0.534, 0.5, 0.2085], ["O", "1b", 0.5422, 0.5, 0.0876], ["O", "1b", 0.6995, 0.5, 0.6475], ["O", "1b", 0.7018, 0.5, 0.522], ["O", "1b", 0.7309, 0.5, 0.7733], ["O", "1b", 0.7486, 0.5, 0.3943], ["O", "1b", 0.7954, 0.5, 0.899], ["O", "1b", 0.8312, 0.5, 0.2685], ["O", "1b", 0.8504, 0.5, 0.0219], ["O", "1b", 0.8616, 0.5, 0.145], ["O", "1b", 0.9878, 0.5, 0.6058], ["O", "2c", -0.0045, 0.1661, 0.606], ["O", "2c", -0.002, 0.3343, 0.5446], ["O", "2c", 0.0005, 0.3336, 0.6674], ["O", "2c", 0.0094, 0.1652, 0.4831], ["O", "2c", 0.0133, 0.1666, 0.7288], ["O", "2c", 0.0319, 0.3357, 0.4217], ["O", "2c", 0.035, 0.333, 0.7899], ["O", "2c", 0.0765, 0.1717, 0.3588], ["O", "2c", 0.0765, 0.167, 0.8526], ["O", "2c", 0.093, 0.3319, 0.9148], ["O", "2c", 0.106, 0.3312, 0.294], ["O", "2c", 0.1272, 0.167, 0.9782], ["O", "2c", 0.1379, 0.169, 0.2303], ["O", "2c", 0.1453, 0.3322, 0.0414], ["O", "2c", 0.15, 0.3316, 0.1671], ["O", "2c", 0.1521, 0.168, 0.1042], ["O", "2c", 0.3072, 0.2655, 0.5786], ["O", "2c", 0.309, 0.2345, 0.6387], ["O", "2c", 0.3136, 0.236, 0.5185], ["O", "2c", 0.3183, 0.2661, 0.6989], ["O", "2c", 0.3301, 0.2579, 0.4583], ["O", "2c", 0.336, 0.2317, 0.759], ["O", "2c", 0.3625, 0.2741, 0.8185], ["O", "2c", 0.3604, 0.256, 0.3982], ["O", "2c", 0.4304, 0.2193, 0.8751], ["O", "2c", 0.4361, 0.2232, 0.3412], ["O", "2c", 0.4958, 0.2746, 0.9318], ["O", "2c", 0.5097, 0.2843, 0.2863], ["O", "2c", 0.5206, 0.2306, 0.9912], ["O", "2c", 0.5304, 0.2219, 0.229], ["O", "2c", 0.5361, 0.2681, 0.051], ["O", "2c", 0.5407, 0.2726, 0.1703], ["O", "2c", 0.5426, 0.2308, 0.1108], ["O", "2c", 0.697, 0.3319, 0.5845], ["O", "2c", 0.6993, 0.1678, 0.6471], ["O", "2c", 0.703, 0.1684, 0.5217], ["O", "2c", 0.7092, 0.3323, 0.7098], ["O", "2c", 0.7198, 0.3307, 0.4586], ["O", "2c", 0.7298, 0.1669, 0.7728], ["O", "2c", 0.7554, 0.1698, 0.3948], ["O", "2c", 0.7665, 0.3319, 0.8362], ["O", "2c", 0.7832, 0.1671, 0.8982], ["O", "2c", 0.7836, 0.3305, 0.3298], ["O", "2c", 0.8225, 0.3331, 0.9608], ["O", "2c", 0.8271, 0.1633, 0.2676], ["O", "2c", 0.8421, 0.1665, 0.0219], ["O", "2c", 0.8456, 0.3349, 0.2062], ["O", "2c", 0.8535, 0.1657, 0.1448], ["O", "2c", 0.8522, 0.3338, 0.0833]], "relaxed_in": "LDA", "starting_structure": "a measured one from the Crystallography Open Database", "before_relaxation": {"space_group": "Pm", "cell": {"a": 7.263, "b": 9.251, "c": 43.505, "beta": 91.32}, "sites": [["Mg", "1a", 0, 0, 0], ["Mg", "1a", 0.0065, 0, 0.2498], ["Mg", "1a", 0.0219, 0, 0.1245], ["Mg", "1a", 0.8448, 0, 0.6256], ["Mg", "1a", 0.8573, 0, 0.5014], ["Mg", "1a", 0.8692, 0, 0.7502], ["Mg", "1a", 0.9219, 0, 0.3759], ["Mg", "1a", 0.9344, 0, 0.8756], ["Mg", "1b", 0.0139, 0.5, 0.0623], ["Mg", "1b", 0.0186, 0.5, 0.1872], ["Mg", "1b", 0.8453, 0.5, 0.5637], ["Mg", "1b", 0.8519, 0.5, 0.6878], ["Mg", "1b", 0.8815, 0.5, 0.4389], ["Mg", "1b", 0.8974, 0.5, 0.813], ["Mg", "1b", 0.9692, 0.5, 0.3127], ["Mg", "1b", 0.9721, 0.5, 0.9379], ["Mg", "2c", 0.0014, 0.3338, 0.2498], ["Mg", "2c", 0.0011, 0.3336, 0.9999], ["Mg", "2c", 0.014, 0.1661, 0.0622], ["Mg", "2c", 0.0161, 0.1661, 0.1872], ["Mg", "2c", 0.0194, 0.3332, 0.1244], ["Mg", "2c", 0.8447, 0.3335, 0.6253], ["Mg", "2c", 0.8459, 0.1667, 0.5635], ["Mg", "2c", 0.8517, 0.1667, 0.6877], ["Mg", "2c", 0.8559, 0.3336, 0.5012], ["Mg", "2c", 0.8681, 0.3334, 0.75], ["Mg", "2c", 0.8794, 0.1657, 0.4388], ["Mg", "2c", 0.8963, 0.166, 0.8128], ["Mg", "2c", 0.921, 0.3336, 0.376], ["Mg", "2c", 0.9345, 0.3334, 0.8757], ["Mg", "2c", 0.9686, 0.1669, 0.3129], ["Mg", "2c", 0.9715, 0.1661, 0.9382], ["H", "1a", 0.1405, 0, 0.5445], ["H", "1a", 0.1405, 0, 0.6676], ["H", "1a", 0.1755, 0, 0.4204], ["H", "1a", 0.1815, 0, 0.7905], ["H", "1a", 0.2265, 0, 0.9153], ["H", "1a", 0.2555, 0, 0.2949], ["H", "1a", 0.2765, 0, 0.0413], ["H", "1a", 0.2845, 0, 0.1673], ["H", "1a", 0.5725, 0, 0.5842], ["H", "1a", 0.5845, 0, 0.7096], ["H", "1a", 0.5985, 0, 0.4579], ["H", "1a", 0.6355, 0, 0.8355], ["H", "1a", 0.6605, 0, 0.3304], ["H", "1a", 0.6875, 0, 0.9601], ["H", "1a", 0.7175, 0, 0.206], ["H", "1a", 0.7265, 0, 0.0832], ["H", "1b", 0.1325, 0.5, 0.6066], ["H", "1b", 0.1525, 0.5, 0.4822], ["H", "1b", 0.1535, 0.5, 0.729], ["H", "1b", 0.2105, 0.5, 0.8528], ["H", "1b", 0.2135, 0.5, 0.3575], ["H", "1b", 0.2605, 0.5, 0.9781], ["H", "1b", 0.2765, 0.5, 0.2302], ["H", "1b", 0.2845, 0.5, 0.1045], ["H", "1b", 0.5745, 0.5, 0.6464], ["H", "1b", 0.5785, 0.5, 0.521], ["H", "1b", 0.6095, 0.5, 0.7728], ["H", "1b", 0.6285, 0.5, 0.3937], ["H", "1b", 0.6535, 0.5, 0.8976], ["H", "1b", 0.6925, 0.5, 0.2674], ["H", "1b", 0.7105, 0.5, 0.0217], ["H", "1b", 0.7255, 0.5, 0.145], ["H", "2c", 0.2295, 0.3324, 0.9156], ["H", "2c", 0.2495, 0.3331, 0.295], ["H", "2c", 0.2625, 0.1679, 0.9787], ["H", "2c", 0.2785, 0.333, 0.0418], ["H", "2c", 0.2795, 0.1669, 0.2303], ["H", "2c", 0.2815, 0.333, 0.1671], ["H", "2c", 0.2845, 0.1688, 0.1042], ["H", "2c", 0.5745, 0.1671, 0.5208], ["H", "2c", 0.5755, 0.3332, 0.5842], ["H", "2c", 0.5765, 0.1661, 0.6468], ["H", "2c", 0.5835, 0.3339, 0.7097], ["H", "2c", 0.5995, 0.332, 0.4584], ["H", "2c", 0.6035, 0.1664, 0.7729], ["H", "2c", 0.6245, 0.167, 0.3941], ["H", "2c", 0.6355, 0.3321, 0.8356], ["Si", "2c", 0.2237, 0.1664, 0.6068], ["Si", "2c", 0.2259, 0.3341, 0.5465], ["Si", "2c", 0.2276, 0.334, 0.6672], ["Si", "2c", 0.2363, 0.1654, 0.487], ["Si", "2c", 0.2411, 0.1661, 0.7277], ["Si", "2c", 0.2642, 0.3342, 0.4275], ["Si", "2c", 0.2656, 0.3336, 0.7876], ["Si", "2c", 0.3015, 0.1654, 0.8468], ["Si", "2c", 0.3011, 0.1663, 0.3674], ["Si", "2c", 0.5653, 0.1646, 0.9033], ["Si", "2c", 0.5739, 0.3353, 0.3224], ["Si", "2c", 0.605, 0.3339, 0.9627], ["Si", "2c", 0.6117, 0.1656, 0.2631], ["Si", "2c", 0.624, 0.1663, 0.0222], ["Si", "2c", 0.6313, 0.3332, 0.2032], ["Si", "2c", 0.6352, 0.3326, 0.0825], ["Si", "2c", 0.6374, 0.1655, 0.1428], ["O", "1a", 0.0028, 0, 0.5445], ["O", "1a", 0.0045, 0, 0.6676], ["O", "1a", 0.0376, 0, 0.4204], ["O", "1a", 0.0417, 0, 0.7905], ["O", "1a", 0.0889, 0, 0.9153], ["O", "1a", 0.116, 0, 0.2949], ["O", "1a", 0.1405, 0, 0.0413], ["O", "1a", 0.1491, 0, 0.1673], ["O", "1a", 0.3033, 0, 0.6045], ["O", "1a", 0.3166, 0, 0.4851], ["O", "1a", 0.3227, 0, 0.7249], ["O", "1a", 0.3697, 0, 0.8394], ["O", "1a", 0.3748, 0, 0.3688], ["O", "1a", 0.4905, 0, 0.9124], ["O", "1a", 0.5205, 0, 0.2613], ["O", "1a", 0.5505, 0, 0.1436], ["O", "1a", 0.5535, 0, 0.0225], ["O", "1a", 0.7071, 0, 0.5842], ["O", "1a", 0.7215, 0, 0.7096], ["O", "1a", 0.7366, 0, 0.4579], ["O", "1a", 0.7726, 0, 0.8355], ["O", "1a", 0.7987, 0, 0.3304], ["O", "1a", 0.8263, 0, 0.9601], ["O", "1a", 0.856, 0, 0.206], ["O", "1a", 0.8641, 0, 0.0832], ["O", "1b", 0.0136, 0.5, 0.4822], ["O", "1b", 0.0164, 0.5, 0.729], ["O", "1b", 0.0731, 0.5, 0.8528], ["O", "1b", 0.0749, 0.5, 0.3575], ["O", "1b", 0.1242, 0.5, 0.9781], ["O", "1b", 0.1383, 0.5, 0.2302], ["O", "1b", 0.1491, 0.5, 0.1045], ["O", "1b", 0.3058, 0.5, 0.5451], ["O", "1b", 0.3102, 0.5, 0.6655], ["O", "1b", 0.3417, 0.5, 0.7827], ["O", "1b", 0.3438, 0.5, 0.4268], ["O", "1b", 0.4635, 0.5, 0.3174], ["O", "1b", 0.5265, 0.5, 0.9648], ["O", "1b", 0.5485, 0.5, 0.2056], ["O", "1b", 0.5545, 0.5, 0.0827], ["O", "1b", 0.711, 0.5, 0.6464], ["O", "1b", 0.716, 0.5, 0.521], ["O", "1b", 0.7479, 0.5, 0.7728], ["O", "1b", 0.7666, 0.5, 0.3937], ["O", "1b", 0.7926, 0.5, 0.8976], ["O", "1b", 0.8311, 0.5, 0.2674], ["O", "1b", 0.8494, 0.5, 0.0217], ["O", "1b", 0.863, 0.5, 0.145], ["O", "1b", 0.9961, 0.5, 0.6066], ["O", "2c", 0.003, 0.166, 0.6064], ["O", "2c", 0.0105, 0.3344, 0.5449], ["O", "2c", 0.014, 0.3332, 0.6681], ["O", "2c", 0.0183, 0.1665, 0.4834], ["O", "2c", 0.0206, 0.1664, 0.7293], ["O", "2c", 0.0428, 0.3328, 0.4215], ["O", "2c", 0.0468, 0.3329, 0.791], ["O", "2c", 0.0773, 0.1677, 0.3579], ["O", "2c", 0.0812, 0.168, 0.8536], ["O", "2c", 0.0902, 0.3324, 0.9156], ["O", "2c", 0.1121, 0.3331, 0.295], ["O", "2c", 0.1232, 0.1679, 0.9787], ["O", "2c", 0.1378, 0.1669, 0.2303], ["O", "2c", 0.1419, 0.333, 0.0418], ["O", "2c", 0.1466, 0.333, 0.1671], ["O", "2c", 0.1499, 0.1688, 0.1042], ["O", "2c", 0.307, 0.2624, 0.5773], ["O", "2c", 0.3106, 0.2381, 0.638], ["O", "2c", 0.3122, 0.2409, 0.5179], ["O", "2c", 0.3208, 0.2614, 0.6985], ["O", "2c", 0.3246, 0.2598, 0.4596], ["O", "2c", 0.3348, 0.233, 0.7588], ["O", "2c", 0.3638, 0.2664, 0.8179], ["O", "2c", 0.3855, 0.2453, 0.4027], ["O", "2c", 0.4425, 0.2237, 0.8748], ["O", "2c", 0.4725, 0.2343, 0.3458], ["O", "2c", 0.5034, 0.2647, 0.9323], ["O", "2c", 0.5158, 0.262, 0.2889], ["O", "2c", 0.5359, 0.247, 0.9923], ["O", "2c", 0.5441, 0.2375, 0.2306], ["O", "2c", 0.5508, 0.2533, 0.0511], ["O", "2c", 0.5533, 0.2586, 0.1709], ["O", "2c", 0.5568, 0.244, 0.1112], ["O", "2c", 0.7079, 0.3332, 0.5842], ["O", "2c", 0.7115, 0.1661, 0.6468], ["O", "2c", 0.7136, 0.1671, 0.5208], ["O", "2c", 0.7211, 0.3339, 0.7097], ["O", "2c", 0.7383, 0.332, 0.4584], ["O", "2c", 0.7434, 0.1664, 0.7729], ["O", "2c", 0.7616, 0.167, 0.3941], ["O", "2c", 0.7718, 0.3321, 0.8356], ["O", "2c", 0.7912, 0.1664, 0.8978], ["O", "2c", 0.7923, 0.3322, 0.3305], ["O", "2c", 0.825, 0.3338, 0.9604], ["O", "2c", 0.8309, 0.1652, 0.2679], ["O", "2c", 0.8511, 0.167, 0.0217], ["O", "2c", 0.8588, 0.333, 0.206], ["O", "2c", 0.8642, 0.1667, 0.1446], ["O", "2c", 0.8661, 0.3326, 0.0832]]}}, "measured": ["The calculation began from the structure of COD 9003103 (Capitani and Mellini, American Mineralogist, 2004)."], "notes_on_the_results": {"notes": ["Relaxed Mg₄₈Si₃₄O₈₅(OH)₆₂: space group Pm, 291 atoms in the primitive cell, 9.54 Å³ per atom, 2.71 g/cm³", "Neighbours: Mg1 to Mg6 and Mg8 to Mg32 have 6 O at 2.00 to 2.18 Å [MgO₆ octahedron, angles 82 to 103°]. Mg7 has 6 O at 2.00 to 2.18 Å [MgO₆ octahedron, angles 81 to 103°]. H1 and H18 have 1 O at 0.97 Å, and face 1 O at 2.76 to 2.78 Å (O–H···O 120°, beyond van der Waals contact). H2, H16, H17, H19 and H31 have 1 O at 0.97 Å, and face 1 O at 2.63 to 2.75 Å (O–H···O 119 to 121°). H3, H4, H14, H21 and H28 have 1 O at 0.97 Å, and face 1 O at 2.35 to 2.47 Å (O–H···O 122 to 150°). H5, H7 to H10, H12, H22, H24 to H27 and H34 to H46 have 1 O at 0.98 Å, and face 1 O at 1.81 to 1.98 Å (O–H···O 161 to 178°). H6, H11, H23, H33 and H47 have 1 O at 0.97 to 0.98 Å, and face 1 O at 2.03 to 2.14 Å (O–H···O 155 to 159°). H13, H15, H30 and H32 have 1 O at 0.97 Å, and face 2 O at 2.53 to 2.70 Å (O–H···O 118 to 128°). H20 and H29 have 1 O at 0.97 Å, and face 2 O at 2.77 Å (O–H···O 114°, beyond van der Waals contact). Si1 to Si17 have 4 O at 1.59 to 1.65 Å [SiO₄ tetrahedron, angles 100 to 116°]. O1 to O8, O18 to O32, O41 to O49, O59 to O65 and O83 to O90 have 1 H at 0.97 to 0.98 Å and 3 Mg at 2.00 to 2.11 Å. O9 to O17, O33 to O40, O66 to O74 and O76 to O82 have 2 Si at 1.61 to 1.65 Å (132 to 144° apart). O50 to O58 and O91 to O98 have 1 Si at 1.59 to 1.60 Å and 3 Mg at 2.09 to 2.18 Å. O75 has 2 Si at 1.60 Å (159° apart). The shortest Si–Si distance is 2.97 Å, Mg–Mg 3.00 Å and Mg–Si 3.23 Å.", "DFT ends in this structure both from the starting structure and from a learned potential's guess.", "Formation energy: −2.575 eV per atom, from hcp Mg (space group P6_3/mmc), H₂ molecules, Si (space group Fd-3m) and O₂ molecules.", "Magnetism: no moments survive from a start with parallel spins.", "Band gap (LDA): 4.27 eV, direct, at Γ. The valence bands are as high at the zone-boundary point k = (0.5, 0, −0.5), to within 0.01 eV. Here k is in the reciprocal axes of the conventional cell."]}, "run_times": {"this_calculation": ["The learned potential PET-MAD, first guess at the structure, which DFT may not use (291 atoms): 5.5 min on 4 vCPUs (AMD EPYC).", "LDA single point, 3 runs (291 atoms): from 3.5 min (20 k-points) to 12 min (8 k-points, spin-polarised) on 16 vCPUs, summing to 24 min.", "LDA relaxation, 2 runs (291 atoms): 3.2 min (9 k-points, 6 steps) and 3.4 min (8 k-points, 7 steps) on 16 vCPUs (AMD EPYC).", "LDA single point with band energies, 2 runs (291 atoms, 8 k-points): 5.6 min (bands at 26 k-points) and 9.6 min (bands at 30 k-points) on 16 vCPUs.", "Together these used 13 vCPU-hours."]}}